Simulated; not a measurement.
{"subject": "Diffusion of Mg along the coincidence interface of Cu(111) with Ta-terminated trigonal Ta2N(0001)", "series": ["Solutes and the host's own atoms diffusing along the coincidence interface of Cu(111) with Ta-terminated trigonal Ta2N(0001), in which the moving element changes", "Diffusion of Mg along interfaces of Cu (fcc), in which the liner or cap changes"], "method": "Plane-wave PAW r²SCAN, at a cutoff of 510 eV, with no spin–orbit coupling, zero-point energy, tunnelling or entropy. The periodic cell has 435 sites and one defect, 15.8 Å from its images. Its size is fixed, as are the atoms at its second interface, 14.7 Å away through the Cu and 9.8 Å on the other side. The perfect crystal's cell has 108 sites, and meshes that are about as dense. A learned potential proposed the defect's forms and the hops between them, some of several atoms at once, from 4.5 Å into the Cu, where heights are negative, to 1.0 Å beyond the interface. The guest wasn't tried on the sites of the Ta2N or inside that, where it may lie lower. An optimiser of ours then relaxed on r²SCAN's forces the forms that might be lowest, and the forms and saddles of the lowest routes, aiming at 0.03 eV/Å, on 2 k-points and with a Gaussian smearing of 0.25 eV. Those runs had no spin. It passed by those of the host's hops that the potential, corrected by the case's DFT results, put about 0.3 eV or more under their route's top. Hops in which atoms pass from site to site in a ring round the cell were left out. Each relaxed hop was traced from end to end, in steps that move no atom by more than about 1 Å, so a short one may have no points but its ends and its top. No frequencies were calculated. Each energy is a single point on 12 k-points, with a search for lower electronic states, extrapolated from a smearing of 0.15 eV. There the program solves a few k-points and interpolates to the rest, and the search's trials take a coarser mesh. The other methods are such single points on r²SCAN's deciding structures, on 12 k-points, scaled to their own volume of Cu: PBEsol (480 eV, lengths × 0.9964) and RPBE (480 eV, lengths × 1.0269). Lengths, charges and moments are r²SCAN's. A route is a chain of hops that carries Mg on without end, at least partly along the named direction, and its migration barrier is its highest point over that defect's lowest form. A guest and its vacancy or extra atom travel together, within about half the cell's width, so routes on which they part are left out. Each activation energy counts from the lowest state in its own cell, so where the interface binds the mover it can have a higher one than the crystal and still carry more. An activation energy adds the cost of forming that defect from the lowest state of Mg in the same cell, with the host's atoms taken from or given to the perfect crystal.", "known_errors": "In random cases without a gap, a second search, twice as hard and on another potential, changed the easiest direction's value by 0.03 eV on average (2% of the mean value), and by over 0.1 eV in 4 of 32, and the other direction's by 0.02 eV on average (1% of the mean value), and by over 0.1 eV in 3 of 32. In tests, mostly of metals' grain boundaries, a new search in a cell of about twice the area changed the easiest direction's value by 0.15 eV on average (8% of the mean value), and by over 0.1 eV in 7 of 12, and the other direction's by 0.13 eV on average (6% of the mean value), and by over 0.1 eV in 3 of 11. One ordered boundary or interface at 0 K isn't a real one, which is more disordered and has many routes.", "lab_check": "This sort missed its lab check, of activation energies along wires' interfaces. Differences between liners or caps were off by 0.39 eV, or 128% of their measured size. Real liners and caps are often amorphous, and ours are crystals.", "clean_interface": {"method": "r²SCAN", "surface_cells_of_wire_and_partner": [13, 9], "angle_between_their_shortest_lattice_vectors_deg": 13.9, "wire_strain_percent": 0, "partner_principal_strains_percent": [-1.2, -1.2], "wire_thickness_A": 14.7, "partner_thickness_A": 9.8, "wire_atoms_in_a_full_layer": 13, "wire_atoms_added_at_the_interface": 0, "wires_outer_layers": [{"atoms": 13, "spacing_from_the_partners_first_layer_A": 2.23}], "pairs_across_the_interface": {"Cu-N": {"shortest_A": 3.5}, "Cu-Ta": {"shortest_A": 2.48, "within_3.62_A": {"pairs_per_nm2": 51.4, "mean_A": 2.85}}}, "work_of_separation_J_m2": 3.96, "work_of_parting_one_layer_within_the_wire_J_m2": 2.92, "found_by": "learned potentials' searches over translations and the number of the wire's atoms, with the lowest forms relaxed in r²SCAN. The orientation and termination were chosen, and the interface was kept sharp."}, "doubts": ["This cell has three times the area of our usual one for this interface, in which a defect can join its own image, so other movers' values in that one aren't strictly comparable."], "in_the_perfect_crystal": [{"defect": "Mg on a site", "searched": {"PET-MAD": {"starts": 5, "forms": 1}, "r²SCAN": {"forms": 1}}, "forms": [{"form": "A", "Mg": {"neighbours_A": {"Cu": [2.58, 2.58, 2.58, 2.58, 2.58, 2.58, 2.58, 2.58, 2.58, 2.58, 2.58, 2.58]}, "next_atom_beyond_those_A": 3.57, "Voronoi_volume_A3": 12.2, "from_the_nearest_Cu_site_A": 0.0, "Bader_charge_e": 1.59}, "over_the_lowest_form_eV": {"r²SCAN": 0.0}}], "lowest_form_over_the_lowest_state_of_Mg_here_eV": {"r²SCAN": 0.0, "PBEsol": 0.0, "RPBE": 0.0}}, {"defect": "Mg in place of Cu, with one Cu vacancy", "searched": {"PET-MAD": {"starts": 20, "forms": 6, "paths": 9}, "r²SCAN": {"forms": 2, "paths": 2, "further_tops_looked_at": 1}}, "forms": [{"form": "A", "Mg": {"neighbours_A": {"Cu": [2.53, 2.53, 2.53, 2.53, 2.57, 2.57, 2.66, 2.66, 2.66, 2.66, 2.74]}, "next_atom_beyond_those_A": 3.36, "Voronoi_volume_A3": 13.7, "from_the_nearest_Cu_site_A": 0.22, "Bader_charge_e": 1.58}, "emptiest_Cu_site_before_it_was_emptied": {"neighbours_A": {"Cu": [2.53, 2.53, 2.53, 2.53, 2.53, 2.53, 2.53, 2.53, 2.53, 2.53, 2.53, 2.53]}, "next_atom_beyond_those_A": 3.58, "Voronoi_volume_A3": 11.4}, "nearest_atom_to_that_site_now_A": 2.31, "Mg_to_that_A": 2.31, "over_the_lowest_form_eV": {"r²SCAN": 0.0}}, {"form": "B", "Mg": {"neighbours_A": {"Cu": [2.57, 2.58, 2.58, 2.58, 2.58, 2.58, 2.58, 2.59, 2.59, 2.59, 2.59, 2.59]}, "next_atom_beyond_those_A": 3.55, "Voronoi_volume_A3": 12.2, "from_the_nearest_Cu_site_A": 0.02, "Bader_charge_e": 1.59}, "emptiest_Cu_site_before_it_was_emptied": {"neighbours_A": {"Cu": [2.53, 2.53, 2.53, 2.53, 2.53, 2.53, 2.53, 2.53, 2.53, 2.53, 2.53, 2.53]}, "next_atom_beyond_those_A": 3.58, "Voronoi_volume_A3": 11.4}, "nearest_atom_to_that_site_now_A": 2.46, "Mg_to_that_A": 4.36, "over_the_lowest_form_eV": {"r²SCAN": 0.14}}], "lowest_form_over_the_lowest_state_of_Mg_here_eV": {"r²SCAN": 1.02, "PBEsol": 1.09, "RPBE": 0.89}, "main_hops": [{"hop": 1, "between_forms": ["A", "A"], "atoms_that_move_A": [["Mg", 2.08]], "Mg_at_the_top": {"neighbours_A": {"Cu": [2.42, 2.42, 2.42, 2.42, 2.77, 2.77, 2.77, 2.77]}, "next_atom_beyond_those_A": 3.29, "Voronoi_volume_A3": 15.1, "Bader_charge_e": 1.58}, "top_over_its_two_ends_eV": {"r²SCAN": [0.35, 0.35]}, "top_over_the_lowest_form_eV": {"r²SCAN": 0.35}}, {"hop": 2, "between_forms": ["A", "B"], "atoms_that_move_A": [["Cu", 2.44]], "Cu_at_the_top": {"neighbours_A": {"Cu": [2.33, 2.34, 2.34, 2.34]}, "next_atom_beyond_those_A": 2.7, "Voronoi_volume_A3": 14.4, "Bader_charge_e": 0.04}, "top_over_its_two_ends_eV": {"r²SCAN": [0.77, 0.63]}, "top_over_the_lowest_form_eV": {"r²SCAN": 0.77}}], "lowest_route_in_any_direction": {"hops_in_a_repeat": 7, "repeat_A": 2.53, "highest_hop": 2, "migration_barrier_eV": {"r²SCAN": 0.77, "PBEsol": 0.79, "RPBE": 0.66}}}, {"defect": "Mg as an interstitial, or on a site beside an interstitial Cu atom", "not_calculated": "The learned potential put this defect's forms, and any routes that it found, over 1 eV above another's."}], "at_the_interface": [{"defect": "Mg on a site", "searched": {"PET-MAD": {"starts": 26, "forms": 10}, "r²SCAN": {"forms": 6}}, "forms": [{"form": "A", "Mg": {"height_A": -3.11, "neighbours_A": {"Cu": [2.59, 2.59, 2.59, 2.61, 2.62, 2.62, 2.62, 2.62, 2.62, 2.63, 2.63, 2.63]}, "next_atom_beyond_those_A": 3.48, "Voronoi_volume_A3": 12.6, "from_the_nearest_Cu_site_A": 0.03, "Bader_charge_e": 1.59}, "over_the_lowest_form_eV": {"r²SCAN": 0.0}}, {"form": "B", "Mg": {"height_A": -3.12, "neighbours_A": {"Cu": [2.51, 2.56, 2.57, 2.59, 2.6, 2.62, 2.62, 2.62, 2.64, 2.66, 2.68, 2.72]}, "next_atom_beyond_those_A": 3.14, "Voronoi_volume_A3": 12.6, "from_the_nearest_Cu_site_A": 0.05, "Bader_charge_e": 1.59}, "over_the_lowest_form_eV": {"r²SCAN": 0.05}}, {"form": "C", "Mg": {"height_A": -3.16, "neighbours_A": {"Cu": [2.48, 2.54, 2.56, 2.57, 2.61, 2.62, 2.63, 2.63, 2.64, 2.65, 2.7, 2.77]}, "next_atom_beyond_those_A": 3.37, "Voronoi_volume_A3": 12.6, "from_the_nearest_Cu_site_A": 0.05, "Bader_charge_e": 1.59}, "over_the_lowest_form_eV": {"r²SCAN": 0.06}}], "lowest_form_over_the_lowest_state_of_Mg_here_eV": {"r²SCAN": 0.0, "PBEsol": 0.0, "RPBE": 0.0}}, {"defect": "Mg in place of Cu, with one Cu vacancy", "searched": {"PET-MAD": {"starts": 270, "forms": 221, "paths": 510}, "r²SCAN": {"forms": 32, "paths": 27, "further_tops_looked_at": 8}}, "forms": [{"form": "A", "Mg": {"height_A": -3.07, "neighbours_A": {"Cu": [2.52, 2.54, 2.57, 2.59, 2.61, 2.61, 2.62, 2.63, 2.63, 2.69, 2.71, 2.79, 3.06]}, "next_atom_beyond_those_A": 3.51, "Voronoi_volume_A3": 12.7, "from_the_nearest_Cu_site_A": 0.11, "Bader_charge_e": 1.59}, "emptiest_Cu_site_before_it_was_emptied": {"height_A": -1.46, "neighbours_A": {"Cu": [2.38, 2.38, 2.38, 2.46, 2.46, 2.46, 2.48, 2.48, 2.48], "Ta": [2.48]}, "next_atom_beyond_those_A": 3.43, "Voronoi_volume_A3": 11.2}, "nearest_atom_to_that_site_now_A": 2.17, "Mg_to_that_A": 4.06, "over_the_lowest_form_eV": {"r²SCAN": 0.0}}, {"form": "B", "Mg": {"height_A": -3.14, "neighbours_A": {"Cu": [2.47, 2.53, 2.56, 2.59, 2.6, 2.64, 2.64, 2.65, 2.66, 2.67, 2.72, 2.79]}, "next_atom_beyond_those_A": 3.31, "Voronoi_volume_A3": 12.7, "from_the_nearest_Cu_site_A": 0.08, "Bader_charge_e": 1.59}, "emptiest_Cu_site_before_it_was_emptied": {"height_A": -1.46, "neighbours_A": {"Cu": [2.38, 2.38, 2.38, 2.46, 2.46, 2.46, 2.48, 2.48, 2.48], "Ta": [2.48]}, "next_atom_beyond_those_A": 3.43, "Voronoi_volume_A3": 11.2}, "nearest_atom_to_that_site_now_A": 2.19, "Mg_to_that_A": 6.48, "over_the_lowest_form_eV": {"r²SCAN": 0.02}}, {"form": "C", "Mg": {"height_A": -3.11, "neighbours_A": {"Cu": [2.51, 2.56, 2.57, 2.59, 2.59, 2.61, 2.62, 2.62, 2.64, 2.65, 2.67, 2.7]}, "next_atom_beyond_those_A": 3.16, "Voronoi_volume_A3": 12.5, "from_the_nearest_Cu_site_A": 0.06, "Bader_charge_e": 1.59}, "emptiest_Cu_site_before_it_was_emptied": {"height_A": -1.46, "neighbours_A": {"Cu": [2.38, 2.38, 2.38, 2.46, 2.46, 2.46, 2.48, 2.48, 2.48], "Ta": [2.48]}, "next_atom_beyond_those_A": 3.43, "Voronoi_volume_A3": 11.2}, "nearest_atom_to_that_site_now_A": 2.22, "Mg_to_that_A": 5.61, "over_the_lowest_form_eV": {"r²SCAN": 0.05}}, {"form": "D", "Mg": {"height_A": -2.7, "neighbours_A": {"Cu": [2.55, 2.58, 2.59, 2.64, 2.64, 2.64, 2.7, 2.74, 2.83, 2.89, 2.91, 2.94, 3.09]}, "next_atom_beyond_those_A": 3.35, "Voronoi_volume_A3": 14.7, "from_the_nearest_Cu_site_A": 0.57, "Bader_charge_e": 1.6}, "emptiest_Cu_site_before_it_was_emptied": {"height_A": -1.1, "neighbours_A": {"Cu": [2.42, 2.44, 2.44, 2.46, 2.46, 2.52, 2.67, 2.71, 3.0], "Ta": [2.56, 2.87]}, "next_atom_beyond_those_A": 3.23, "Voronoi_volume_A3": 12.6}, "nearest_atom_to_that_site_now_A": 1.85, "Mg_to_that_A": 1.85, "over_the_lowest_form_eV": {"r²SCAN": 0.4}}, {"form": "E", "Mg": {"height_A": -3.14, "neighbours_A": {"Cu": [2.5, 2.52, 2.54, 2.56, 2.65, 2.67, 2.72, 2.77, 2.79, 2.8, 2.92, 3.06]}, "next_atom_beyond_those_A": 3.27, "Voronoi_volume_A3": 14.5, "from_the_nearest_Cu_site_A": 0.38, "Bader_charge_e": 1.58}, "emptiest_Cu_site_before_it_was_emptied": {"height_A": -3.21, "neighbours_A": {"Cu": [2.47, 2.48, 2.48, 2.5, 2.52, 2.52, 2.53, 2.54, 2.54, 2.55, 2.6, 2.65]}, "next_atom_beyond_those_A": 3.54, "Voronoi_volume_A3": 11.4}, "nearest_atom_to_that_site_now_A": 2.1, "Mg_to_that_A": 2.1, "over_the_lowest_form_eV": {"r²SCAN": 0.64}}, {"form": "F", "Mg": {"height_A": -3.14, "neighbours_A": {"Cu": [2.47, 2.55, 2.56, 2.59, 2.63, 2.64, 2.65, 2.66, 2.67, 2.68, 2.72, 2.74]}, "next_atom_beyond_those_A": 3.29, "Voronoi_volume_A3": 12.8, "from_the_nearest_Cu_site_A": 0.11, "Bader_charge_e": 1.59}, "emptiest_Cu_site_before_it_was_emptied": {"height_A": -3.15, "neighbours_A": {"Cu": [2.44, 2.5, 2.51, 2.51, 2.53, 2.54, 2.57, 2.58, 2.58, 2.6, 2.6, 2.67]}, "next_atom_beyond_those_A": 3.21, "Voronoi_volume_A3": 11.7}, "nearest_atom_to_that_site_now_A": 2.17, "Mg_to_that_A": 4.19, "over_the_lowest_form_eV": {"r²SCAN": 0.97}}, {"form": "G", "Mg": {"height_A": -1.22, "neighbours_A": {"Cu": [2.43, 2.49, 2.52, 2.57, 2.59, 2.59, 2.64, 2.69, 2.94], "Ta": [2.74, 2.97]}, "next_atom_beyond_those_A": 3.28, "Voronoi_volume_A3": 13.5, "from_the_nearest_Cu_site_A": 0.13, "Bader_charge_e": 1.57}, "emptiest_Cu_site_before_it_was_emptied": {"height_A": -3.33, "neighbours_A": {"Cu": [2.38, 2.44, 2.45, 2.46, 2.49, 2.52, 2.54, 2.55, 2.57, 2.57, 2.57, 2.71]}, "next_atom_beyond_those_A": 3.46, "Voronoi_volume_A3": 11.3}, "nearest_atom_to_that_site_now_A": 2.07, "Mg_to_that_A": 3.43, "over_the_lowest_form_eV": {"r²SCAN": 1.08}}], "lowest_form_over_the_lowest_state_of_Mg_here_eV": {"r²SCAN": 0.22, "PBEsol": 0.31}, "main_hops": [{"hop": 1, "between_forms": ["D", "G"], "atoms_that_move_A": [["Cu", 2.52], ["Mg", 1.73]], "Mg_at_the_top": {"height_A": -1.35, "neighbours_A": {"Cu": [2.49, 2.5, 2.54, 2.56, 2.61, 2.61, 2.62, 2.76, 3.04], "Ta": [2.84, 3.01]}, "next_atom_beyond_those_A": 3.15, "Voronoi_volume_A3": 14.1, "Bader_charge_e": 1.57}, "top_over_its_two_ends_eV": {"r²SCAN": [0.93, 0.26]}, "top_over_the_lowest_form_eV": {"r²SCAN": 1.33}}, {"hop": 2, "between_forms": ["one that isn't listed", "one that isn't listed"], "atoms_that_move_A": [["Cu", 2.29]], "Cu_at_the_top": {"height_A": -1.07, "neighbours_A": {"Cu": [2.34, 2.39, 2.4, 2.77, 2.78], "Ta": [2.54, 2.84], "Mg": [2.83]}, "next_atom_beyond_those_A": 3.29, "Voronoi_volume_A3": 15.3, "Bader_charge_e": -0.24}, "top_over_the_lowest_form_eV": {"r²SCAN": 1.34}}, {"hop": 3, "between_forms": ["F", "E"], "atoms_that_move_A": [["Cu", 2.31]], "Cu_at_the_top": {"height_A": -3.15, "neighbours_A": {"Cu": [2.31, 2.34, 2.38, 2.4, 2.58, 2.73, 2.75]}, "next_atom_beyond_those_A": 2.93, "Voronoi_volume_A3": 14.4, "Bader_charge_e": -0.01}, "top_over_its_two_ends_eV": {"r²SCAN": [0.39, 0.73]}, "top_over_the_lowest_form_eV": {"r²SCAN": 1.36}}, {"hop": 4, "between_forms": ["one that isn't listed", "one that isn't listed"], "atoms_that_move_A": [["Cu", 2.65], ["Cu", 2.33]], "Cu_at_the_top": {"height_A": -1.83, "neighbours_A": {"Cu": [2.3, 2.34, 2.44, 2.45, 2.46, 2.46, 2.54, 2.79], "Ta": [2.86], "Mg": [2.94]}, "next_atom_beyond_those_A": 3.45, "Voronoi_volume_A3": 13.3, "Bader_charge_e": -0.13}, "top_over_the_lowest_form_eV": {"r²SCAN": 1.38}}], "lowest_route_along_[-101]": {"hops_in_a_repeat": 33, "repeat_A": {"[-101]": 8.85, "[1-21]": 2.19}, "highest_hop": 4, "migration_barrier_eV": {"r²SCAN": 1.38, "PBEsol": 1.37, "RPBE": 1.13}}, "lowest_route_along_[1-21]": {"hops_in_a_repeat": 33, "repeat_A": {"[-101]": 8.85, "[1-21]": 2.19}, "highest_hop": 4, "migration_barrier_eV": {"r²SCAN": 1.38, "PBEsol": 1.37, "RPBE": 1.13}}}, {"defect": "Mg as an interstitial, or on a site beside an interstitial Cu atom", "not_calculated": "The learned potential put this defect's forms, and any routes that it found, over 1 eV above another's."}], "result": {"in the perfect crystal": {"carried_in_r²SCAN_by": "Mg in place of Cu, with one Cu vacancy", "activation_energy_eV": {"r²SCAN": 1.79, "PBEsol": 1.88, "RPBE": 1.55}}, "along [-101]": {"carried_in_r²SCAN_by": "Mg in place of Cu, with one Cu vacancy", "activation_energy_eV": {"r²SCAN": 1.6, "PBEsol": 1.68, "RPBE": 1.43}}, "along [1-21]": {"carried_in_r²SCAN_by": "Mg in place of Cu, with one Cu vacancy", "activation_energy_eV": {"r²SCAN": 1.6, "PBEsol": 1.68, "RPBE": 1.43}}, "segregation_energy_eV_negative_if_bound": {"r²SCAN": -0.14, "PBEsol": -0.15, "RPBE": -0.17}, "easiest_top_over_the_lowest_state_in_the_perfect_crystal_eV": {"r²SCAN": 1.46, "PBEsol": 1.53, "RPBE": 1.26}, "easiest_direction_less_the_perfect_crystal_eV": {"r²SCAN": -0.19, "PBEsol": -0.2, "RPBE": -0.11}, "agreement": "The methods agree on the sign. In r²SCAN, PBEsol and RPBE the activation energy is lower along the interface. They span 0.09 eV, or 45% of the largest.", "with_the_segregation_energy_counted": {"about": "That difference plus the segregation energy is the change in the activation energy of the flux of Mg, while it's dilute and in equilibrium with the perfect crystal. A strongly bound one soon fills its sites, and then gains less.", "easiest_direction_less_the_perfect_crystal_eV": {"r²SCAN": -0.33, "PBEsol": -0.35, "RPBE": -0.29}, "agreement": "The methods agree on the sign. In r²SCAN, PBEsol and RPBE that flux has a lower activation energy along the interface. They span 0.06 eV, or 17% of the largest."}, "log10_rates": {"about": "The common logarithm of (kT/h) exp(−E/kT), per second, with that activation energy as E. The prefactor is assumed, and entropies and correlation are left out, so it may be off by a few powers of ten.", "at_100_C": {"easiest direction": {"r²SCAN": -8.7, "PBEsol": -9.8, "RPBE": -6.4, "spread": 3.4}, "perfect crystal": {"r²SCAN": -11.3, "PBEsol": -12.5, "RPBE": -8.0, "spread": 4.5}}, "at_400_C": {"easiest direction": {"r²SCAN": 1.2, "PBEsol": 0.6, "RPBE": 2.4, "spread": 1.8}, "perfect crystal": {"r²SCAN": -0.3, "PBEsol": -0.9, "RPBE": 1.5, "spread": 2.4}}}}, "structures": {"of": "Mg in place of Cu, with one Cu vacancy, at the interface, relaxed in r²SCAN", "cell_A": [[11.3773, 10.9478, 0.0], [-15.1698, 4.3791, 0.0], [0.0, 0.0, 24.4581]], "interface_at_z_A": 12.23, "symbols": "N N N N N N N N N Ta Ta Ta Ta Ta Ta Ta Ta Ta N N N N N N N N N Ta Ta Ta Ta Ta Ta Ta Ta Ta N N N N N N N N N Ta Ta Ta Ta Ta Ta Ta Ta Ta Cu Cu Cu Cu Cu Cu Cu Cu Cu Cu Cu Cu Cu Cu Cu Cu Cu Cu Cu Cu Cu Cu Cu Cu Cu Cu Cu Cu Cu Cu Cu Cu Cu Cu Cu Cu Cu Cu Cu Ta Ta Ta Ta Ta Ta Ta Ta Ta N N N N N N N N N Ta Ta Ta Ta Ta Ta Ta Ta Ta Ta Ta Ta Ta Ta Ta Ta Ta Ta Ta Ta Ta Ta Ta Ta Ta Ta Ta N N N N N N N N N Ta Ta Ta Ta Ta Ta Ta Ta Ta Ta Ta Ta Ta Ta Ta Ta Ta Ta Ta Ta Ta Ta Ta Ta Ta Ta Ta N N N N N N N N N Ta Ta Ta Ta Ta Ta Ta Ta Ta Ta Ta Ta Ta Ta Ta Ta Ta Ta Cu Cu Cu Cu Cu Cu Cu Cu Cu Cu Cu Cu Cu Cu Cu Cu Cu Cu Cu Cu Cu Cu Cu Cu Cu Cu Cu Cu Cu Cu Cu Cu Cu Cu Cu Cu Cu Cu Cu Cu Cu Cu Cu Cu Cu Cu Cu Cu Cu Cu Cu Cu Cu Cu Cu Cu Cu Cu Cu Cu Cu Cu Cu Cu Cu Cu Cu Cu Cu Cu Cu Cu Cu Cu Cu Cu Cu Cu Cu Cu Cu Cu Cu Cu Cu Cu Cu Cu Cu Cu Cu Cu Cu Cu Cu Cu Cu Cu Cu Cu Cu Cu Cu Cu Cu Cu Cu Cu Cu Cu Cu Cu Cu Cu Cu Cu Cu Cu Cu Cu Cu Cu Cu Cu Cu Cu Cu Cu Cu Cu Cu Cu Cu Cu Cu Cu Cu Cu Cu Cu Cu Cu Cu Cu Cu Cu Cu Cu Cu Cu Cu Cu Cu Cu Cu Cu Cu Cu Cu Cu Cu Cu Cu Cu Cu Cu Cu Cu Cu Cu Cu Cu Cu Cu Cu Cu Cu Cu Cu Cu Cu Cu Cu Cu Cu Cu Cu Cu Cu Cu Cu Cu Cu Cu Cu Cu Cu Cu Cu Cu Cu Cu Cu Cu Cu Cu Cu Cu Cu Cu Cu Cu Cu Cu Cu Cu Cu Cu Cu Cu Cu Cu Cu Cu Cu Cu Cu Cu Cu Cu Cu Cu Mg", "lowest_form_A": [[1.26, 7.54, 19.55], [5.49, 3.16, 19.59], [-1.69, 6.8, 19.56], [3.37, 5.35, 19.55], [2.53, 2.43, 19.56], [-4.65, 6.08, 19.56], [0.41, 4.61, 19.55], [-0.44, 1.72, 19.59], [-2.54, 3.87, 19.59], [0.0, 6.32, 20.85], [4.21, 1.93, 20.85], [-2.97, 5.6, 20.85], [2.1, 4.14, 20.85], [1.27, 1.22, 20.85], [2.94, 7.04, 20.85], [-0.84, 3.46, 20.9], [7.21, 2.64, 20.9], [5.0, 4.84, 20.9], [-5.07, 14.11, 19.55], [-0.83, 9.73, 19.59], [-8.01, 13.37, 19.56], [-2.95, 11.92, 19.55], [-3.79, 9.0, 19.56], [-10.97, 12.65, 19.56], [-5.91, 11.18, 19.55], [-6.76, 8.29, 19.59], [-8.87, 10.44, 19.59], [-6.32, 12.89, 20.85], [-2.11, 8.5, 20.85], [-9.29, 12.17, 20.85], [-4.23, 10.71, 20.85], [-5.05, 7.79, 20.85], [-3.38, 13.61, 20.85], [-7.16, 10.03, 20.9], [0.88, 9.21, 20.9], [-1.32, 11.41, 20.9], [3.78, 16.3, 19.55], [8.02, 11.92, 19.59], [0.84, 15.56, 19.56], [5.9, 14.11, 19.55], [5.06, 11.19, 19.56], [-2.12, 14.84, 19.56], [2.94, 13.37, 19.55], [2.09, 10.48, 19.59], [-0.02, 12.63, 19.59], [2.53, 15.08, 20.85], [6.74, 10.69, 20.85], [-0.44, 14.36, 20.85], [4.62, 12.9, 20.85], [3.8, 9.98, 20.85], [5.47, 15.8, 20.85], [1.68, 12.22, 20.9], [9.73, 11.4, 20.9], [7.53, 13.6, 20.9], [5.65, 5.27, 23.28], [-4.49, 5.15, 23.07], [0.28, 0.52, 23.12], [-0.79, 2.68, 23.28], [-1.87, 5.09, 23.12], [-3.38, 7.3, 23.03], [1.64, 2.77, 23.07], [0.53, 4.94, 23.03], [-0.96, 7.4, 23.07], [4.1, 3.13, 23.12], [3.03, 5.29, 23.03], [1.48, 7.28, 23.03], [6.5, 2.99, 23.28], [-0.67, 11.84, 23.28], [-10.81, 11.72, 23.07], [-6.04, 7.09, 23.12], [-7.12, 9.25, 23.28], [-8.19, 11.66, 23.12], [-9.7, 13.86, 23.03], [-4.68, 9.33, 23.07], [-5.79, 11.51, 23.03], [-7.28, 13.97, 23.07], [-2.22, 9.7, 23.12], [-3.29, 11.86, 23.03], [-4.84, 13.85, 23.03], [0.18, 9.56, 23.28], [8.18, 14.03, 23.28], [-1.96, 13.91, 23.07], [2.81, 9.28, 23.12], [1.73, 11.44, 23.28], [0.66, 13.85, 23.12], [-0.85, 16.05, 23.03], [4.17, 11.52, 23.07], [3.06, 13.7, 23.03], [1.57, 16.16, 23.07], [6.62, 11.89, 23.12], [5.56, 14.05, 23.03], [4.01, 16.04, 23.03], [9.03, 11.75, 23.28], [5.92, 1.47, 13.33], [3.77, 3.66, 13.35], [-3.37, 7.29, 13.25], [1.7, 5.83, 13.41], [0.83, 2.93, 13.32], [2.52, 8.72, 13.35], [-1.23, 5.11, 13.35], [6.74, 4.37, 13.38], [4.64, 6.52, 13.36], [1.27, 7.54, 14.68], [5.47, 3.15, 14.64], [-1.7, 6.82, 14.63], [3.38, 5.35, 14.68], [2.53, 2.39, 14.6], [-4.62, 6.08, 14.63], [0.43, 4.61, 14.68], [-0.4, 1.69, 14.64], [-2.52, 3.9, 14.65], [-0.0, 6.32, 15.93], [4.21, 1.94, 15.91], [-2.94, 5.59, 15.91], [2.11, 4.12, 15.93], [1.28, 1.21, 15.91], [2.96, 7.05, 15.94], [-0.84, 3.4, 15.93], [7.17, 2.67, 15.93], [5.07, 4.86, 15.94], [5.89, 1.46, 18.28], [3.79, 3.64, 18.29], [-3.38, 7.3, 18.28], [1.68, 5.83, 18.28], [0.83, 2.91, 18.29], [8.85, 2.19, 18.29], [-1.27, 5.1, 18.29], [6.74, 4.38, 18.31], [4.64, 6.56, 18.29], [-0.39, 8.04, 13.36], [-2.55, 10.25, 13.34], [-9.69, 13.86, 13.26], [-4.63, 12.41, 13.4], [-5.5, 9.5, 13.36], [-3.79, 15.29, 13.34], [-7.55, 11.68, 13.35], [0.42, 10.95, 13.39], [-1.68, 13.12, 13.32], [-5.05, 14.11, 14.68], [-0.86, 9.73, 14.65], [-8.02, 13.39, 14.63], [-2.94, 11.92, 14.67], [-3.79, 8.98, 14.62], [-10.94, 12.65, 14.63], [-5.89, 11.18, 14.68], [-6.73, 8.25, 14.65], [-8.83, 10.47, 14.65], [-6.32, 12.89, 15.93], [-2.11, 8.51, 15.91], [-9.26, 12.16, 15.92], [-4.21, 10.7, 15.93], [-5.05, 7.78, 15.91], [-3.36, 13.63, 15.93], [-7.16, 9.97, 15.94], [0.84, 9.24, 15.94], [-1.26, 11.43, 15.93], [-0.43, 8.03, 18.29], [-2.53, 10.21, 18.29], [-9.7, 13.86, 18.28], [-4.64, 12.4, 18.28], [-5.49, 9.48, 18.28], [2.52, 8.76, 18.29], [-7.6, 11.67, 18.29], [0.42, 10.94, 18.31], [-1.68, 13.13, 18.29], [8.46, 10.23, 13.36], [6.29, 12.43, 13.35], [-0.84, 16.05, 13.13], [4.21, 14.59, 13.4], [3.34, 11.69, 13.35], [5.04, 17.47, 13.34], [1.29, 13.88, 13.35], [9.27, 13.12, 13.41], [7.17, 15.29, 13.36], [3.79, 16.3, 14.68], [7.99, 11.92, 14.66], [0.81, 15.58, 14.6], [5.9, 14.11, 14.68], [5.06, 11.17, 14.63], [-2.07, 14.86, 14.59], [2.95, 13.37, 14.68], [2.11, 10.44, 14.65], [0.0, 12.66, 14.64], [2.52, 15.08, 15.93], [6.74, 10.7, 15.92], [-0.42, 14.36, 15.9], [4.64, 12.88, 15.94], [3.8, 9.97, 15.92], [5.49, 15.81, 15.94], [1.68, 12.16, 15.93], [9.7, 11.43, 15.94], [7.59, 13.62, 15.94], [8.42, 10.22, 18.29], [6.32, 12.4, 18.29], [-0.85, 16.05, 18.28], [4.21, 14.59, 18.28], [3.36, 11.67, 18.29], [11.37, 10.95, 18.29], [1.25, 13.86, 18.28], [9.26, 13.13, 18.31], [7.16, 15.32, 18.29], [6.73, 4.37, 0.89], [-3.35, 4.44, 0.81], [-4.64, 6.58, 0.72], [0.46, 2.13, 0.82], [-0.8, 4.32, 0.76], [-2.12, 6.56, 0.72], [2.96, 2.18, 0.73], [1.74, 4.36, 0.69], [0.38, 6.52, 0.68], [5.41, 2.17, 0.82], [4.23, 4.43, 0.76], [2.93, 6.62, 0.68], [7.94, 2.17, 0.76], [-0.83, 1.44, 2.86], [-2.1, 3.65, 2.86], [-3.38, 5.85, 2.83], [1.7, 1.45, 2.85], [0.44, 3.65, 2.82], [-0.85, 5.83, 2.8], [4.2, 1.44, 2.86], [2.95, 3.64, 2.81], [1.68, 5.84, 2.77], [0.41, 8.01, 2.82], [5.45, 3.63, 2.87], [4.2, 5.85, 2.81], [2.94, 8.03, 2.8], [-2.1, 5.1, 4.88], [-3.37, 7.29, 4.89], [1.69, 2.91, 4.91], [0.43, 5.11, 4.88], [-0.83, 7.29, 4.88], [4.2, 2.91, 4.92], [2.95, 5.11, 4.88], [1.69, 7.29, 4.89], [6.73, 2.9, 4.91], [5.47, 5.1, 4.89], [-4.64, 5.09, 4.89], [0.43, 0.7, 4.9], [-0.83, 2.91, 4.89], [-0.83, 4.35, 6.94], [-2.1, 6.55, 6.92], [2.94, 2.19, 7.01], [1.72, 4.39, 6.96], [0.42, 6.55, 7.0], [5.46, 2.18, 6.99], [4.22, 4.39, 6.97], [2.95, 6.57, 6.99], [7.97, 2.18, 6.97], [6.74, 4.37, 6.95], [-3.37, 4.36, 6.94], [-4.66, 6.56, 6.92], [0.43, 2.14, 6.95], [-0.89, 5.75, 9.03], [4.21, 1.41, 9.07], [3.11, 3.66, 9.07], [1.71, 5.87, 9.1], [0.37, 8.0, 9.09], [5.54, 3.64, 9.04], [4.22, 5.89, 9.08], [2.89, 8.1, 9.02], [-0.88, 1.41, 9.03], [-2.17, 3.61, 9.04], [-3.43, 5.82, 8.91], [1.76, 1.36, 9.07], [2.27, 2.76, 11.18], [0.51, 4.97, 11.26], [-0.97, 6.9, 11.14], [4.64, 2.65, 11.14], [3.01, 5.16, 11.2], [1.54, 7.27, 11.21], [7.0, 2.96, 11.17], [5.41, 5.0, 11.17], [-4.96, 5.41, 11.15], [0.43, 1.22, 11.13], [-1.04, 3.12, 11.22], [-2.56, 5.02, 11.11], [-3.38, 7.31, 10.77], [0.41, 10.95, 0.89], [-9.68, 11.01, 0.81], [-10.96, 13.15, 0.72], [-5.86, 8.7, 0.81], [-7.13, 10.89, 0.76], [-8.44, 13.13, 0.72], [-3.37, 8.75, 0.72], [-4.59, 10.93, 0.68], [-5.94, 13.09, 0.68], [-0.92, 8.74, 0.81], [-2.09, 11.0, 0.76], [-3.39, 13.18, 0.68], [1.62, 8.74, 0.76], [-7.16, 8.01, 2.86], [-8.43, 10.22, 2.85], [-9.7, 12.42, 2.83], [-4.63, 8.02, 2.83], [-5.89, 10.21, 2.82], [-7.17, 12.4, 2.8], [-2.12, 8.01, 2.83], [-3.37, 10.21, 2.8], [-4.64, 12.4, 2.77], [-5.9, 14.57, 2.82], [-0.86, 10.21, 2.86], [-2.12, 12.41, 2.83], [-3.37, 14.59, 2.81], [-8.42, 11.67, 4.88], [-9.69, 13.86, 4.88], [-4.64, 9.48, 4.88], [-5.9, 11.67, 4.89], [-7.15, 13.86, 4.88], [-2.11, 9.49, 4.88], [-3.38, 11.66, 4.89], [-4.63, 13.84, 4.89], [0.43, 9.48, 4.89], [-0.85, 11.68, 4.9], [-10.96, 11.67, 4.88], [-5.91, 7.28, 4.89], [-7.17, 9.48, 4.89], [-7.15, 10.92, 6.96], [-8.41, 13.12, 6.92], [-3.36, 8.77, 6.91], [-4.63, 10.94, 6.99], [-5.9, 13.11, 6.99], [-0.82, 8.76, 6.93], [-2.09, 10.96, 6.96], [-3.37, 13.11, 6.99], [1.67, 8.75, 6.96], [0.43, 10.95, 6.95], [-9.69, 10.93, 6.93], [-10.97, 13.14, 6.92], [-5.92, 8.76, 6.93], [-5.84, 10.19, 9.09], [-7.18, 12.3, 9.03], [-2.07, 8.01, 8.9], [-3.26, 10.26, 9.03], [-4.63, 12.39, 9.1], [-5.96, 14.54, 9.09], [-0.8, 10.21, 9.02], [-2.07, 12.47, 9.1], [-3.44, 14.61, 9.05], [-7.16, 8.07, 9.02], [-8.44, 10.19, 9.03], [-9.73, 12.38, 8.9], [-4.63, 8.08, 8.9], [-4.21, 9.63, 11.14], [-5.8, 11.57, 11.2], [-7.27, 13.51, 11.12], [-1.8, 9.17, 11.11], [-3.26, 11.9, 11.21], [-4.75, 13.9, 11.2], [0.61, 9.46, 11.18], [-0.92, 11.46, 11.17], [-11.22, 11.91, 11.12], [-5.76, 7.74, 11.11], [-7.24, 9.67, 11.18], [-8.8, 11.59, 11.1], [-9.7, 13.85, 10.77], [9.27, 13.13, 0.89], [-0.83, 13.2, 0.82], [-2.11, 15.34, 0.73], [2.99, 10.9, 0.81], [1.72, 13.09, 0.77], [0.4, 15.32, 0.73], [5.48, 10.94, 0.72], [4.26, 13.12, 0.68], [2.9, 15.28, 0.69], [7.94, 10.93, 0.81], [6.76, 13.19, 0.76], [5.46, 15.37, 0.68], [10.47, 10.93, 0.76], [1.69, 10.21, 2.85], [0.42, 12.42, 2.86], [-0.85, 14.61, 2.85], [4.23, 10.21, 2.83], [2.96, 12.41, 2.82], [1.68, 14.59, 2.82], [6.73, 10.2, 2.83], [5.48, 12.4, 2.8], [4.21, 14.59, 2.78], [2.94, 16.76, 2.83], [7.99, 12.39, 2.86], [6.73, 14.6, 2.82], [5.47, 16.78, 2.8], [0.42, 13.87, 4.92], [-0.84, 16.05, 4.94], [4.21, 11.68, 4.88], [2.96, 13.87, 4.9], [1.69, 16.05, 4.92], [6.74, 11.68, 4.89], [5.48, 13.86, 4.89], [4.22, 16.04, 4.9], [9.28, 11.66, 4.89], [8.01, 13.86, 4.89], [-2.11, 13.85, 4.91], [2.95, 9.48, 4.88], [1.69, 11.68, 4.89], [1.7, 13.12, 6.98], [0.43, 15.32, 6.99], [5.49, 10.96, 6.92], [4.22, 13.14, 6.99], [2.95, 15.32, 7.0], [8.03, 10.95, 6.94], [6.76, 13.15, 6.97], [5.48, 15.32, 7.0], [10.52, 10.91, 6.96], [9.29, 13.12, 6.96], [-0.83, 13.13, 6.98], [-2.11, 15.29, 6.98], [2.94, 10.95, 6.93], [3.0, 12.38, 9.09], [1.68, 14.5, 9.06], [6.78, 10.18, 8.9], [5.57, 12.44, 9.03], [4.21, 14.6, 9.1], [2.87, 16.76, 9.12], [8.02, 12.39, 9.04], [6.73, 14.66, 9.1], [5.38, 16.85, 9.04], [1.68, 10.24, 9.03], [0.42, 12.37, 9.04], [-0.83, 14.58, 9.04], [4.22, 10.27, 8.9], [4.56, 11.75, 11.12], [2.98, 13.74, 11.2], [1.37, 15.64, 11.16], [6.99, 11.39, 11.1], [5.52, 13.99, 11.2], [3.98, 16.03, 11.21], [9.38, 11.68, 11.18], [7.88, 13.71, 11.19], [-2.28, 14.39, 11.15], [3.06, 9.83, 11.09], [1.63, 11.77, 11.17], [0.01, 13.67, 11.14], [0.52, 3.55, 9.15]], "top_of_the_easiest_route_A": [[1.26, 7.54, 19.55], [5.49, 3.16, 19.59], [-1.69, 6.8, 19.56], [3.37, 5.35, 19.55], [2.53, 2.43, 19.56], [-4.65, 6.08, 19.56], [0.41, 4.61, 19.55], [-0.44, 1.72, 19.59], [-2.54, 3.87, 19.59], [0.0, 6.32, 20.85], [4.21, 1.93, 20.85], [-2.97, 5.6, 20.85], [2.1, 4.14, 20.85], [1.27, 1.22, 20.85], [2.94, 7.04, 20.85], [-0.84, 3.46, 20.9], [7.21, 2.64, 20.9], [5.0, 4.84, 20.9], [-5.07, 14.11, 19.55], [-0.83, 9.73, 19.59], [-8.01, 13.37, 19.56], [-2.95, 11.92, 19.55], [-3.79, 9.0, 19.56], [-10.97, 12.65, 19.56], [-5.91, 11.18, 19.55], [-6.76, 8.29, 19.59], [-8.87, 10.44, 19.59], [-6.32, 12.89, 20.85], [-2.11, 8.5, 20.85], [-9.29, 12.17, 20.85], [-4.23, 10.71, 20.85], [-5.05, 7.79, 20.85], [-3.38, 13.61, 20.85], [-7.16, 10.03, 20.9], [0.88, 9.21, 20.9], [-1.32, 11.41, 20.9], [3.78, 16.3, 19.55], [8.02, 11.92, 19.59], [0.84, 15.56, 19.56], [5.9, 14.11, 19.55], [5.06, 11.19, 19.56], [-2.12, 14.84, 19.56], [2.94, 13.37, 19.55], [2.09, 10.48, 19.59], [-0.02, 12.63, 19.59], [2.53, 15.08, 20.85], [6.74, 10.69, 20.85], [-0.44, 14.36, 20.85], [4.62, 12.9, 20.85], [3.8, 9.98, 20.85], [5.47, 15.8, 20.85], [1.68, 12.22, 20.9], [9.73, 11.4, 20.9], [7.53, 13.6, 20.9], [5.65, 5.27, 23.28], [-4.49, 5.15, 23.07], [0.28, 0.52, 23.12], [-0.79, 2.68, 23.28], [-1.87, 5.09, 23.12], [-3.38, 7.3, 23.03], [1.64, 2.77, 23.07], [0.53, 4.94, 23.03], [-0.96, 7.4, 23.07], [4.1, 3.13, 23.12], [3.03, 5.29, 23.03], [1.48, 7.28, 23.03], [6.5, 2.99, 23.28], [-0.67, 11.84, 23.28], [-10.81, 11.72, 23.07], [-6.04, 7.09, 23.12], [-7.12, 9.25, 23.28], [-8.19, 11.66, 23.12], [-9.7, 13.86, 23.03], [-4.68, 9.33, 23.07], [-5.79, 11.51, 23.03], [-7.28, 13.97, 23.07], [-2.22, 9.7, 23.12], [-3.29, 11.86, 23.03], [-4.84, 13.85, 23.03], [0.18, 9.56, 23.28], [8.18, 14.03, 23.28], [-1.96, 13.91, 23.07], [2.81, 9.28, 23.12], [1.73, 11.44, 23.28], [0.66, 13.85, 23.12], [-0.85, 16.05, 23.03], [4.17, 11.52, 23.07], [3.06, 13.7, 23.03], [1.57, 16.16, 23.07], [6.62, 11.89, 23.12], [5.56, 14.05, 23.03], [4.01, 16.04, 23.03], [9.03, 11.75, 23.28], [5.89, 1.41, 13.21], [3.75, 3.66, 13.38], [-3.38, 7.3, 13.26], [1.69, 5.83, 13.4], [0.81, 2.93, 13.35], [2.53, 8.72, 13.35], [-1.22, 5.11, 13.34], [6.72, 4.36, 13.4], [4.63, 6.52, 13.36], [1.26, 7.54, 14.68], [5.47, 3.11, 14.62], [-1.7, 6.82, 14.62], [3.37, 5.35, 14.69], [2.51, 2.42, 14.65], [-4.61, 6.08, 14.63], [0.42, 4.62, 14.69], [-0.43, 1.69, 14.66], [-2.52, 3.9, 14.64], [-0.01, 6.32, 15.94], [4.21, 1.93, 15.91], [-2.95, 5.6, 15.91], [2.1, 4.12, 15.94], [1.26, 1.21, 15.93], [2.95, 7.05, 15.94], [-0.85, 3.4, 15.94], [7.15, 2.66, 15.92], [5.06, 4.85, 15.93], [5.89, 1.46, 18.29], [3.79, 3.64, 18.29], [-3.38, 7.3, 18.28], [1.68, 5.84, 18.28], [0.83, 2.91, 18.29], [8.84, 2.19, 18.28], [-1.28, 5.1, 18.29], [6.74, 4.37, 18.31], [4.64, 6.56, 18.29], [-0.39, 8.05, 13.36], [-2.55, 10.25, 13.34], [-9.7, 13.85, 13.26], [-4.64, 12.4, 13.4], [-5.5, 9.5, 13.36], [-3.81, 15.29, 13.36], [-7.55, 11.68, 13.34], [0.41, 10.95, 13.38], [-1.7, 13.1, 13.34], [-5.07, 14.1, 14.69], [-0.86, 9.73, 14.65], [-8.02, 13.38, 14.63], [-2.95, 11.92, 14.68], [-3.79, 8.98, 14.63], [-10.94, 12.65, 14.64], [-5.9, 11.18, 14.68], [-6.74, 8.25, 14.65], [-8.83, 10.47, 14.65], [-6.33, 12.88, 15.94], [-2.11, 8.51, 15.92], [-9.27, 12.16, 15.92], [-4.22, 10.69, 15.94], [-5.06, 7.77, 15.92], [-3.37, 13.62, 15.94], [-7.17, 9.96, 15.94], [0.84, 9.24, 15.94], [-1.26, 11.43, 15.94], [-0.43, 8.03, 18.29], [-2.53, 10.21, 18.29], [-9.7, 13.86, 18.28], [-4.64, 12.4, 18.28], [-5.49, 9.48, 18.29], [2.52, 8.76, 18.29], [-7.6, 11.67, 18.29], [0.42, 10.94, 18.31], [-1.69, 13.13, 18.29], [8.45, 10.24, 13.35], [6.28, 12.42, 13.35], [-0.94, 16.06, 13.28], [4.2, 14.57, 13.4], [3.34, 11.68, 13.36], [5.06, 17.48, 13.38], [1.27, 13.87, 13.35], [9.26, 13.13, 13.38], [7.16, 15.28, 13.34], [3.75, 16.3, 14.64], [7.98, 11.92, 14.65], [0.81, 15.58, 14.6], [5.9, 14.1, 14.68], [5.05, 11.16, 14.63], [-2.11, 14.82, 14.65], [2.93, 13.36, 14.67], [2.11, 10.44, 14.65], [-0.0, 12.66, 14.65], [2.51, 15.08, 15.92], [6.73, 10.7, 15.92], [-0.43, 14.35, 15.92], [4.63, 12.88, 15.93], [3.79, 9.97, 15.92], [5.48, 15.81, 15.92], [1.68, 12.16, 15.94], [9.68, 11.43, 15.94], [7.58, 13.62, 15.93], [8.42, 10.22, 18.29], [6.32, 12.4, 18.29], [-0.85, 16.05, 18.28], [4.21, 14.59, 18.27], [3.36, 11.67, 18.29], [11.37, 10.95, 18.29], [1.25, 13.86, 18.29], [9.26, 13.14, 18.31], [7.16, 15.32, 18.28], [6.75, 4.38, 0.88], [-3.34, 4.44, 0.81], [-4.63, 6.58, 0.72], [0.48, 2.14, 0.81], [-0.79, 4.33, 0.76], [-2.11, 6.56, 0.72], [2.97, 2.18, 0.72], [1.75, 4.37, 0.68], [0.39, 6.53, 0.68], [5.42, 2.17, 0.81], [4.24, 4.44, 0.76], [2.94, 6.62, 0.68], [7.95, 2.18, 0.76], [-0.8, 1.46, 2.85], [-2.08, 3.66, 2.85], [-3.36, 5.86, 2.83], [1.72, 1.46, 2.83], [0.46, 3.66, 2.82], [-0.82, 5.84, 2.8], [4.22, 1.45, 2.82], [2.97, 3.66, 2.79], [1.71, 5.85, 2.77], [0.44, 8.01, 2.82], [5.49, 3.65, 2.84], [4.22, 5.86, 2.82], [2.97, 8.04, 2.8], [-2.06, 5.11, 4.88], [-3.34, 7.3, 4.89], [1.71, 2.94, 4.89], [0.46, 5.12, 4.88], [-0.8, 7.3, 4.88], [4.22, 2.94, 4.85], [2.97, 5.12, 4.89], [1.73, 7.3, 4.89], [6.79, 2.93, 4.86], [5.51, 5.11, 4.88], [-4.61, 5.11, 4.89], [0.47, 0.73, 4.9], [-0.8, 2.92, 4.89], [-0.77, 4.36, 6.95], [-2.04, 6.55, 6.91], [2.98, 2.23, 6.92], [1.74, 4.39, 7.0], [0.48, 6.57, 6.98], [5.52, 2.18, 6.82], [4.27, 4.4, 6.95], [3.01, 6.57, 6.99], [8.01, 2.22, 7.0], [6.84, 4.4, 6.91], [-3.32, 4.37, 6.93], [-4.62, 6.58, 6.94], [0.48, 2.19, 6.98], [0.55, 3.58, 9.1], [-0.77, 5.73, 9.01], [4.28, 1.44, 8.81], [3.09, 3.68, 9.06], [1.76, 5.83, 9.1], [0.48, 8.0, 9.08], [4.3, 5.9, 9.08], [2.97, 8.1, 9.03], [-0.79, 1.48, 9.04], [-2.07, 3.62, 9.01], [-3.33, 5.84, 8.9], [1.81, 1.46, 9.06], [2.25, 2.82, 11.19], [0.61, 4.89, 11.2], [-0.77, 6.91, 11.11], [4.67, 2.78, 11.17], [3.12, 5.18, 11.21], [1.69, 7.26, 11.19], [7.14, 2.96, 11.23], [5.52, 5.1, 11.18], [-4.66, 5.44, 11.09], [0.55, 1.14, 11.14], [-0.9, 3.04, 11.16], [-2.33, 5.03, 11.05], [-3.17, 7.34, 10.78], [0.43, 10.94, 0.88], [-9.66, 11.01, 0.81], [-10.95, 13.15, 0.72], [-5.84, 8.71, 0.8], [-7.11, 10.9, 0.76], [-8.43, 13.13, 0.72], [-3.35, 8.75, 0.72], [-4.57, 10.94, 0.68], [-5.93, 13.1, 0.68], [-0.9, 8.74, 0.81], [-2.08, 11.01, 0.76], [-3.37, 13.19, 0.68], [1.63, 8.74, 0.76], [-7.12, 8.02, 2.84], [-8.4, 10.24, 2.85], [-9.67, 12.43, 2.83], [-4.6, 8.03, 2.83], [-5.85, 10.23, 2.8], [-7.14, 12.41, 2.8], [-2.1, 8.02, 2.83], [-3.34, 10.22, 2.8], [-4.6, 12.41, 2.77], [-5.88, 14.58, 2.82], [-0.83, 10.21, 2.85], [-2.09, 12.42, 2.82], [-3.34, 14.61, 2.8], [-8.38, 11.69, 4.88], [-9.65, 13.88, 4.89], [-4.59, 9.51, 4.88], [-5.84, 11.7, 4.88], [-7.11, 13.87, 4.88], [-2.07, 9.5, 4.88], [-3.33, 11.69, 4.89], [-4.58, 13.87, 4.89], [0.47, 9.49, 4.88], [-0.8, 11.68, 4.89], [-10.92, 11.68, 4.89], [-5.86, 7.3, 4.89], [-7.1, 9.51, 4.86], [-7.08, 10.95, 6.95], [-8.36, 13.14, 6.91], [-3.29, 8.78, 6.92], [-4.55, 10.97, 6.99], [-5.83, 13.15, 6.97], [-0.75, 8.77, 6.91], [-2.03, 10.97, 6.96], [-3.31, 13.15, 7.0], [1.74, 8.76, 6.96], [0.49, 10.95, 6.94], [-9.63, 10.94, 6.94], [-10.92, 13.15, 6.92], [-5.83, 8.79, 6.93], [-5.73, 10.24, 9.09], [-7.1, 12.35, 9.0], [-1.94, 8.01, 8.88], [-3.18, 10.27, 9.05], [-4.55, 12.43, 9.1], [-5.87, 14.6, 9.07], [-0.72, 10.19, 9.01], [-2.03, 12.47, 9.1], [-3.37, 14.66, 9.05], [-6.94, 8.14, 9.05], [-8.33, 10.24, 9.02], [-9.66, 12.42, 8.9], [-4.49, 8.1, 8.93], [-4.16, 9.62, 11.16], [-5.78, 11.59, 11.19], [-7.17, 13.59, 11.08], [-1.7, 9.2, 11.12], [-3.21, 11.9, 11.22], [-4.65, 13.91, 11.2], [0.7, 9.45, 11.18], [-0.86, 11.47, 11.15], [-11.07, 11.96, 11.12], [-5.61, 7.69, 11.14], [-7.15, 9.64, 11.18], [-8.67, 11.66, 11.05], [-9.59, 13.94, 10.78], [9.28, 13.14, 0.88], [-0.81, 13.2, 0.81], [-2.1, 15.34, 0.72], [3.0, 10.9, 0.81], [1.74, 13.09, 0.76], [0.42, 15.32, 0.72], [5.5, 10.94, 0.72], [4.28, 13.12, 0.68], [2.92, 15.29, 0.68], [7.95, 10.93, 0.81], [6.77, 13.2, 0.76], [5.47, 15.38, 0.69], [10.48, 10.94, 0.76], [1.73, 10.21, 2.84], [0.45, 12.42, 2.84], [-0.82, 14.62, 2.83], [4.26, 10.22, 2.83], [2.99, 12.42, 2.82], [1.71, 14.59, 2.79], [6.76, 10.21, 2.83], [5.51, 12.42, 2.8], [4.24, 14.6, 2.78], [2.97, 16.77, 2.82], [8.02, 12.4, 2.85], [6.76, 14.61, 2.82], [5.5, 16.79, 2.81], [0.46, 13.86, 4.87], [-0.81, 16.07, 4.89], [4.25, 11.7, 4.89], [3.0, 13.88, 4.89], [1.73, 16.04, 4.85], [6.78, 11.69, 4.89], [5.51, 13.88, 4.9], [4.24, 16.07, 4.92], [9.32, 11.68, 4.88], [8.04, 13.87, 4.89], [-2.07, 13.87, 4.9], [2.99, 9.49, 4.89], [1.73, 11.69, 4.88], [1.75, 13.13, 6.94], [0.47, 15.3, 6.89], [5.54, 10.99, 6.92], [4.26, 13.18, 7.0], [2.97, 15.36, 7.03], [8.08, 10.97, 6.92], [6.8, 13.18, 6.96], [5.5, 15.36, 7.01], [10.58, 10.95, 6.97], [9.33, 13.14, 6.95], [-0.78, 13.13, 6.95], [-2.07, 15.34, 6.96], [3.0, 10.98, 6.94], [3.04, 12.42, 9.09], [1.63, 14.47, 9.0], [6.86, 10.23, 8.89], [5.62, 12.47, 9.03], [4.2, 14.68, 9.12], [2.28, 16.24, 10.4], [8.1, 12.43, 9.02], [6.78, 14.69, 9.08], [5.44, 16.88, 9.06], [1.76, 10.24, 9.03], [0.46, 12.34, 9.01], [-0.83, 14.59, 8.97], [4.28, 10.3, 8.91], [4.56, 11.82, 11.12], [2.92, 13.91, 11.19], [-0.09, 15.92, 10.95], [7.04, 11.48, 11.09], [5.61, 13.98, 11.2], [4.39, 16.08, 11.26], [9.44, 11.67, 11.17], [7.99, 13.79, 11.15], [-2.16, 14.35, 11.15], [3.16, 9.83, 11.11], [1.73, 11.77, 11.17], [0.14, 13.61, 11.09], [5.74, 3.49, 9.03]]}, "run_times": ["search for forms and paths on the learned potential PET-MAD, 8 runs (107 to 435 atoms): 3 to 4,138 s each on 8 vCPUs (AMD EPYC, Intel Xeon).", "search for forms and paths on the learned potential PET-MAD, 2 runs (434 to 436 atoms): 5,701 to 13,057 s each on 60 vCPUs (Intel Xeon).", "force constants on the learned potential PET-MAD, from which DFT's optimiser starts, 47 runs (434 to 435 atoms): 60 to 256 s each on 32 vCPUs (AMD EPYC, Intel Xeon).", "r²SCAN relaxations of forms, paths and saddles in the DFT code, 50 runs (434 to 435 atoms): 37 to 246 s each on one H100.", "search for forms and paths on the learned potential PET-MAD, 7 runs (434 to 435 atoms): 3 to 296 s each on 32 vCPUs (AMD EPYC, Intel Xeon).", "r²SCAN single point, with a search for lower electronic states, in the DFT code, 21 runs (107 to 435 atoms): 39 to 347 s each on one H100.", "PBEsol stresses of the perfect crystal, for its lattice, in the DFT code (1 atoms): 4 s on 16 vCPUs (AMD EPYC).", "PBEsol single point, with a search for lower electronic states, in the DFT code, 10 runs (107 to 435 atoms): 23 to 93 s each on one H100.", "RPBE stresses of the perfect crystal, for its lattice, in the DFT code (1 atoms): 5 s on 16 vCPUs (AMD EPYC).", "RPBE single point, with a search for lower electronic states, in the DFT code, 11 runs (107 to 435 atoms): 25 to 126 s each on one H100.", "PBEsol single point, with a search for lower electronic states, in the DFT code (434 atoms): 2,069 s on 32 vCPUs (AMD EPYC).", "r²SCAN relaxations of forms, paths and saddles in the DFT code, 5 runs (107 to 108 atoms): 171 to 341 s each on 8 vCPUs (AMD EPYC, AMD EPYC 9755)."]}